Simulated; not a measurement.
{"formula": "Sr3WO6", "space_group": "R-3", "property": "point defect", "of": {"defect": "interstitial H"}, "method": {"name": "HSE06 supercell at one k-point, with the atoms held where r²SCAN left them after a search in PBEsol, and corrected for its size", "program": "VASP 6.6.1, with our DFT code for the band gap and the permittivities, and pydefect 0.10.1 for the correction"}, "notes": ["Charges from +1 to −1 were calculated, in a supercell of 60 atoms whose images lie 9.8 Å apart. There, at one mean-value k-point, away from Γ, VASP relaxed twelve defect structures with PBEsol, and then, with r²SCAN, the best at each charge that the defect held. A relaxation stops, often at its first step in the second functional, once it is predicted to gain under 4 meV more in the first or 8 meV in the second, and that gain is counted. One that runs out of steps may have up to 50 meV left. The size correction (after Kumagai and Oba) uses a static permittivity of 11.9 to 13.5 by axis.", "Only its likeliest places were calculated, so a lower one may have been missed. Only the nearest neighbours are listed, so longer bonds may be left out.", "In such a compound of W, HSE06's gap may be too wide as well as too narrow, and the levels' depths err with it.", "The remaining notes are on the crystal's structure and ground state.", "In a wide-gap oxide of Ti, V, Nb, Ta, Mo or W, the gap in r²SCAN is typically 0 to 15% below the measured edge of absorption, by our tests."], "values": {"host_band_gap_eV": 4.73, "stable_charges": [1, -1], "transition_levels": [{"charges": "+1/-1", "above_valence_band_eV": 3.83, "below_conduction_band_eV": 0.9}]}, "structure": {"cell": {"a": 9.828, "c": 11.479}, "sites": [["Sr", "18f", 0.0403, 0.2696, 0.2061], ["W", "3a", 0, 0, 0], ["W", "3b", 0, 0, 0.5], ["O", "18f", 0.0256, 0.1707, 0.9013], ["O", "18f", 0.0259, 0.1764, 0.4071]], "relaxed_in": "r²SCAN", "starting_structure": "a calculated one from the Alexandria database"}, "ground_state": {"method": "r²SCAN", "program": "our DFT code", "energy_above_hull_meV_per_atom": 22, "magnetic_order": "none"}, "notes_on_the_results": {"notes": ["VASP then ran HSE06 on three of the defect's structures and on the perfect cell, with the atoms held. Those are the states that were stable in r²SCAN or might become so, and the hybrid hasn't tested any other charge. The valence-band top is the perfect cell's highest level, moved by r²SCAN's step from its k-point to the true top, and the gap of 4.7 eV is HSE06's by our DFT code. These values leave out spin–orbit coupling, which narrows the ground state's gap by 0.06 eV.", "As the Fermi level rises through the gap, the defect's charge goes from +1 to −1. (+1/−1) lies 3.83 eV above the valence-band top and 0.90 eV below the conduction-band bottom. It takes more than one electron at once (negative U), and there the charge 0 lies 0.19 eV higher.", "Counting from the valence-band top, the study from r²SCAN's energies, in the same gap, has (+1/0) at 3.63 eV; (0/−1) at 3.76 eV. That study's energy at a charge of 0 isn't plain r²SCAN's, whose self-interaction tends to spread a carrier. The trapped electron's energy is taken from its orbital, as calculated in the same structure without that carrier.", "At a charge of +1, it has 1 O at 0.98 Å. At a charge of −1, it has 4 Sr at 2.35 to 2.45 Å and 6 O at 2.56 to 2.84 Å.", "With self-interaction taken out, the study in r²SCAN traps an electron 1.10 eV from the conduction-band bottom, at a charge of 0. Methods can differ by half an eV or more on such a carrier, even on one structure.", "The remaining notes are on the crystal's structure and ground state.", "The crystal lies 22 meV per atom above another structure of this formula, one from the Materials Project in space group P1."], "on_the_method": {"known_error": "This sort of defect wasn't checked systematically, but donors' levels deeper than 0.1 eV were 0.3 eV from measured ones on average, and anion vacancies' 0.5 eV."}}, "run_times": {"this_property": ["Our DFT code, r²SCAN single point (20 atoms, 32 k-points): 9 s on 4 vCPUs (Intel Xeon).", "Our DFT code, HSE06 single point with band energies (20 atoms, 3×3×3 k-mesh, bands at 1 k-point): 35 s on 16 vCPUs (AMD EPYC).", "Our DFT code, r²SCAN single point with band energies (20 atoms, 54 k-points, bands at 4 k-points): 16 s on 4 vCPUs (Intel Xeon).", "Our DFT code, r²SCAN DFPT Γ-point phonons, permittivity and Born charges with their ground state (20 atoms, 32 k-points, further k-points of its own for the field's response): 34 s on 16 vCPUs (AMD EPYC).", "pydefect, finite-size charge corrections, 18 runs: 2 to 3 s each on 4 vCPUs, summing to 38 s.", "Its runs, timed or not, include those on the perfect crystal, and the semilocal search for the defect's structures."]}}